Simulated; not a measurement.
{"formula": "FeTi2O2(PO4)2", "space_group": "P2_1/c", "property": "orbital make-up of the electronic states", "method": {"name": "r²SCAN+U (U = 2.5 eV on Fe and 1.4 eV on Ti), with Löwdin's projections of the states", "program": "our DFT code", "known_error": "In our tests on eleven compounds of Cr to Ni, VASP's U, which acts on other orbitals than our DFT code's, gave the d states 1 to 9 points more of the valence edge, in one made the lowest empty state another band's, and moved the d states' centre up by up to 0.4 eV and the anion's p down by up to 0.6 in the five where those were compared, while another choice of orbitals often changes a share by 10 to 60% of itself."}, "notes": ["Our DFT code projects the states on free atoms' orbitals, made orthogonal by Löwdin's method, and our own script averages over energy, so counts and shares are approximate.", "A shell's centre is the mean energy of the middle 80% of its filled states, over all its element's atoms, and its marks are the means around their 10% and 90% points. Its count includes its share of the bonds, so a formally empty shell has one too.", "What a shell has below the lowest energy that is counted, as in the 2s bands of N, O and F, is left out, so its count can be short.", "Energies are from the valence-band top, and states are counted down to −12 eV. A shell may have gaps between its marks, so its centre is a mean and needn't be a level. Weight in a distant band can pull a mark far out, and the centre too.", "The U lowers the filled states of the shell that it acts on and raises the empty ones, so these figures depend on its size.", "The shares of the highest filled and the lowest empty state are means over any states that are degenerate with them. Those within 0.3 eV can differ, since a flatter band nearby can outweigh that state.", "The rest of the states lies in shells that aren't named, such as most elements' outer s, or in no orbital, as between the atoms. Most metals' empty p shells aren't projected on, so their neighbours' counts and shares take in part of that weight.", "The remaining notes are on the crystal's structure and ground state.", "In our tests on oxides, the gap in r²SCAN with a U missed measured ones by 0.5 eV on average, and was about as often too wide as too narrow.", "r²SCAN+U can choose the wrong magnetic order, or give one to a crystal that really has none."], "caution": "The crystal's structure or ground state is in some doubt; see the notes after the results.", "structure": {"cell": {"a": 7.379, "b": 7.393, "c": 7.354, "beta": 119.22}, "sites": [["Fe", "2a", 0, 0, 0], ["Ti", "4e", 0.2668, 0.2239, 0.7911], ["P", "4e", 0.2475, 0.623, 0.9981], ["O", "4e", 0.0583, 0.7495, 0.9068], ["O", "4e", 0.2277, 0.0036, 0.3226], ["O", "4e", 0.2348, 0.1629, 1.0031], ["O", "4e", 0.2562, 0.5106, 0.1769], ["O", "4e", 0.441, 0.7409, 0.0778]], "relaxed_in": "r²SCAN+U (U = 2.5 eV on Fe and 1.4 eV on Ti)", "starting_structure": "a calculated one from the Materials Project"}, "values": {"filled_shells": {"Fe 3d": {"electrons_per_atom": 6.1, "centre_eV": -3.37, "lower_mark_eV": -6.1, "upper_mark_eV": -0.3}, "Ti 3d": {"electrons_per_atom": 1.9, "centre_eV": -4.79, "lower_mark_eV": -8.0, "upper_mark_eV": -2.5}, "P 3p": {"electrons_per_atom": 1.0, "centre_eV": -7.04, "lower_mark_eV": -8.0, "upper_mark_eV": -4.1}, "O 2p": {"electrons_per_atom": 5.0, "centre_eV": -4.48, "lower_mark_eV": -8.0, "upper_mark_eV": -2.3}}, "shares_within_0.3_eV_of_the_valence_band_top_percent": {"Fe 3d": 88, "O 2p": 7, "Ti 3d": 3, "the rest": 2}, "shares_within_0.3_eV_of_the_conduction_band_bottom_percent": {"Ti 3d": 84, "O 2p": 9, "P 3p": 2, "Fe 3d": 1, "the rest": 3}, "shares_of_the_highest_filled_state_percent": {"Fe 3d": 85, "O 2p": 11, "Ti 3d": 2, "the rest": 2}, "shares_of_the_lowest_empty_state_percent": {"Ti 3d": 86, "O 2p": 5, "P 3p": 5, "the rest": 3}, "other_spins_edge_below_the_valence_band_top_eV": 1.1, "other_spins_edge_above_the_conduction_band_bottom_eV": 0.01, "top_and_bottom_have_opposite_spins": true}, "ground_state": {"method": "r²SCAN+U", "program": "our DFT code", "energy_above_hull_meV_per_atom": 0, "magnetic_order": "ferromagnetic", "kind_of_order_is_decided_in_this_method": false}, "notes_on_the_results": {"notes": ["The remaining notes are on the crystal's structure and ground state.", "The magnetic order is undecided, since the lowest states are too close to rank with confidence.", "The electrons with a U may settle in several states, and this is the lowest that a search found in this cell."]}, "run_times": {"this_property": ["Our DFT code, r²SCAN+U single point with density of states (30 atoms, 4×4×4 k-mesh, 648-point k-mesh for the density of states, spin-polarised): 2.7 min on 16 vCPUs (AMD EPYC)."]}}